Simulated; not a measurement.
{"formula": "RbOsCl6", "space_group": "R-3m", "property": "magnetocrystalline anisotropy and orbital moments", "method": {"name": "r²SCAN with spin–orbit coupling, in the projected form, by second variation", "program": "dft", "known_error": "On insulators with first-row d³ or high-spin d⁵ ions in our tests, it missed the measured anisotropy by up to 0.35 meV per magnetic atom. On eight of those in the DFT code, second variation missed by up to 0.13 meV, which was half of that crystal's measured value, and gave the wrong sign for one with a tiny anisotropy. r²SCAN has no unique form for spins that can tilt. On 60 random magnets with small cells, in the DFT code but with older PAW data and coarser k-meshes, the spin–orbit part in its multicollinear form, which we trust less, differed from the projected form's by a median of 21%, and had the other sign for 6. In the projected form, second variation came within 10% of self-consistent runs for 56 of the 58 of those that had both."}, "notes": ["In the calculated order, spins are opposed in all of the Os–Os pairs at 6.11 Å and in none at 7.79 Å. The real crystal's pattern can be another.", "With so heavy an element, second variation can be a third off a self-consistent result.", "With 4d and 5d ions we have set three insulators against measurements, whose sizes are uncertain by a factor of two or three. For SrRu₂O₆ and NaOsO₃ r²SCAN gave the measured easy axis, but a smaller size, by up to about five times, or fifteen with canting left out. For (NH₄)₂ReF₆, with rubidium standing in for its ammonium, it gave about twice the size that a powder's susceptibility suggests, and the other sign.", "The anisotropy is for 0 K, and includes the dipolar energy. We haven't tested the orbital moments against measurements.", "The remaining notes are on the crystal's structure and ground state.", "Without a U, the gap in r²SCAN+rVV10 of a compound with moments on an open d shell can be several times too narrow.", "With spin–orbit coupling a gap in r²SCAN+rVV10 is usually too narrow, so it needn't be nearer the real one than the gap without.", "The magnetic orders were compared without spin–orbit coupling, which is strong on Os, and can change which is lowest.", "r²SCAN+rVV10 can choose the wrong magnetic order, or give one to a crystal that really has none."], "caution": "The crystal's structure or ground state is in some doubt; see the notes after the results.", "values": {"anisotropy_constant_MJ_per_m3": 2.24, "anisotropy_energy_meV_per_magnetic_atom": 3.0, "easy_axis": "c", "direction_is_clear_of_the_known_error": true, "orbital_moments_μB": {"spins along c": {"Os": -0.024, "Cl": 0.016}, "spins along a": {"Os": -0.025, "Cl": 0.013}}}, "structure": {"cell": {"a": 9.405, "c": 8.381}, "sites": [["Rb", "3a", 0, 0, 0], ["Os", "3b", 0, 0, 0.5], ["Cl", "18h", 0.1152, 0.8848, 0.6598]], "relaxed_in": "r²SCAN+rVV10", "starting_structure": "a calculated one, made by putting other elements into a structure from the Materials Project or the Crystallography Open Database and relaxing it with the learned potential PET-OMat"}, "ground_state": {"method": "r²SCAN+rVV10", "program": "dft", "energy_above_hull_meV_per_atom": 24, "magnetic_order": "antiferromagnetic"}, "notes_on_the_results": {"notes": ["Spin–orbit coupling is added to the collinear state by second variation. In r²SCAN the spin moments within atomic spheres are Os ±1.61, Cl ±0.09 μB. Without spin–orbit coupling, and on a rough k-mesh, the gap is about 1.4 eV.", "The easy axis is c. Spins at right angles to it, along a, cost 2.99 meV per magnetic atom more, so K = 2.24 MJ/m³, to within about 0.05 from the k-points and their smearing.", "In meV per magnetic atom, the energy along a less that along c is made of +2.98 from spin–orbit coupling in second variation and +0.00 from the dipolar fields between the atoms (without a sample's shape). Half the change in each element's spin–orbit energy is Rb −0.06, Os +3.31, Cl +0.17. That splits what two elements cause together equally between them, and would add up to the first part if second order were exact.", "Orbital moments are means over a site's atoms, projected on orthogonalised (Löwdin) atomic orbitals, in second variation, and positive where parallel to the atom's spin.", "The dipolar part is summed over the spin density of the run without spin–orbit coupling. It leaves out each atom's field on itself, taking an atom to be all the points that lie nearest to it.", "In its projected form, r²SCAN sees the spin density only along the direction that is being tested, so a tilt of the spins away from that direction has no exchange field.", "The finest k-mesh has 216 points, with a smearing of 0.05 eV. The directions are compared by their free energies at that smearing. The PAW data and the cutoff, of 594 eV, are the defaults of the DFT code.", "The remaining notes are on the crystal's structure and ground state.", "The crystal lies 24 meV per atom above another structure of this formula, one built by analogy with a form of CsOsCl₆, in space group C2/c."]}, "run_times": {"this_property": ["r²SCAN single point (16 atoms, 3×3×3 k-mesh, spin-polarised): 19 s on 4 vCPUs (Intel Xeon).", "NumPy and SciPy, dipolar sum over the spin density: 18 s on 4 vCPUs (Intel Xeon).", "r²SCAN single point with force-theorem magnetic anisotropy, continued from the converged state (16 atoms, 3×3×3 k-mesh, 6×6×6 k-mesh for the non-self-consistent bands, spin-polarised): 2.1 min on 4 vCPUs (Intel Xeon).", "Together these used 11 vCPU-minutes."]}}